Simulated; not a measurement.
{"formula": "Li4Cu2GaGe", "space_group": "P-4m2", "property": "optical response and colour of a metal", "method": {"name": "r²SCAN", "program": "dft", "known_error": "In our tests on 21 metals, its reflectance near 633 nm missed the measured one by 4 percentage points in the median, but by 19 to 28 in copper, TiN and AuAl₂, and in an earlier test by 38 in VN."}, "notes": ["The spectrum is that of independent particles, without local fields or spin–orbit coupling. The free electrons' damping isn't calculated, but taken as 0.1 eV. The transitions between bands are smeared by 0.1 eV, and their lifetimes, which would smooth peaks and dips, are left out.", "A reflectance is a flat surface's at normal incidence, and the colour is that of its mirror reflection in daylight. They and ε are means over polarisations. The film is free-standing and has that mean ε, and the sunlight is AM1.5G. The sphere is far smaller than the wavelength, and a value for a range is a mean over photon energy. The dip is the lowest clear local minimum from 390 to 750 nm, and its place is only rough.", "r²SCAN puts the filled d bands of Cu too high, so any transitions from them begin too low, in a true metal by some tenths of an eV.", "The lowest plasmon is taken as the first energy at which ε₁ rises through zero with an ε₂ under 2, or under 5 if that zero is sharp. The strongest peak of energy loss can lie far higher."], "structure": {"cell": {"a": 4.185, "c": 5.956}, "sites": [["Li", "1a", 0, 0, 0], ["Li", "1c", 0.5, 0.5, 0.5], ["Li", "2g", 0, 0.5, 0.2537], ["Cu", "2g", 0, 0.5, 0.7453], ["Ga", "1b", 0.5, 0.5, 0], ["Ge", "1d", 0, 0, 0.5]], "relaxed_in": "r²SCAN", "starting_structure": "a calculated one from the Open Quantum Materials Database"}, "values": {"unscreened_plasma_energy_of_free_electrons_eV": 6.61, "least_unscreened_plasma_energy_over_polarisations_eV": 5.96, "polarisation_of_plasmon_and_onset": "across c", "lowest_plasmon_eV": 2.78, "interband_onset_eV": null, "width_of_clear_window_above_plasmon_eV": 0.0, "reflectance_percent": {"450 nm": 29, "550 nm": 84, "633 nm": 89, "650 nm": 90}, "permittivity_at_633_nm": {"ε1": -12, "ε2": 2.6}, "dip_in_reflectance": {"wavelength_nm": 420, "reflectance_percent": 9}, "interband_ε2": {"0.5 eV": 122, "0.75 eV": 42, "1 eV": 19, "1.25 eV": 9.5, "1.5 eV": 5.3, "2 eV": 1.9, "3 eV": 1.8, "5 eV": 8.0}, "plasmonic_quality_−ε1/ε2_at_633_nm": 4.6, "colour_CIELAB": {"L*": 93, "a*": -11, "b*": 45, "C*": 46}, "sunlight_absorbed_by_an_opaque_piece_percent": 21, "daylight_through_a_10_nm_film_percent": 69, "width_of_hyperbolic_range_eV": 0.0, "absorption_of_a_small_sphere_in_water_um2_per_um3": {"400 to 700 nm": 47, "700 to 1350 nm": 1.7}, "mean_interband_ε2_from_800_to_2500_nm": 33}, "ground_state": {"method": "r²SCAN", "program": "dft", "energy_above_hull_meV_per_atom": 6, "magnetic_order": "none"}, "notes_on_the_results": {"notes": ["The free electrons' plasma energy is 6.61 eV (6.9 across c and 6.0 along c). The plasmon is given for light polarised across c, where the crystal conducts best. With the transitions between bands, the lowest plasmon lies at 2.78 eV, where that polarisation's ε₁ rises through zero and ε₂, with the free electrons' part, is 1.5. By axis, the lowest plasmons are: 2.78 eV across c and 2.85 eV along c.", "Up to 8 eV, the mean ε₂ of the transitions between bands has local peaks of 125 at 0.5 eV, 14 at 4.2 eV and 4.0 at 6.8 eV. For light polarised across c, the ε₂ of the transitions between bands is already over 1 at 0.3 eV, the lowest energy that is looked at, so no onset is given. It is over 1 at the plasmon, so no clear window, in which it would stay under 1, opens there.", "At 633 nm, depending on the polarisation, it reflects 88% across c and 91% along c, a contrast of 2 points by the unrounded values.", "Between 0.5 and 5 eV, a small sphere of it in water absorbs with its most prominent peak at 2.50 eV, where its cross-section for each volume is 164 μm² per μm³ and ε is −3.9 + 1.4i for the polarisation that absorbs most. The sphere's plasmon needs ε₁ near −3.5 and a small ε₂.", "From 4.30 eV to 4.44 eV, ε₁ is negative for one polarisation and positive for another, and that is the widest of several such stretches. But to count as hyperbolic it has to be larger in size than ε₂ in both, and no such range is 0.05 eV wide. Within that stretch it comes nearest at 4.38 eV, where ε is −0.86 + 14i across c and 0.86 + 14i along c."]}, "run_times": {"this_property": ["r²SCAN single point with independent-particle optics (8 atoms, 576 k-points, 74 bands, k·p interpolation between the k-points): 57 s on 4 vCPUs (Intel Xeon)."]}}